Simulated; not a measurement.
{"formula": "Y3CoPd", "space_group": "P2_1/m", "property": "orbital make-up of the electronic states", "method": {"name": "r²SCAN, with Löwdin's projections of the states", "program": "our DFT code", "known_error": "In our tests on 61 crystals, our DFT code and VASP agreed within 0.05 eV on a centre and 1 point on a share nine times in ten, but another choice of orbitals often changes a share by 10 to 60% of itself, and typically moves a centre by 0.1 eV, or by 0.3 for an early metal's d and 0.7 for a metal's p."}, "notes": ["Our DFT code projects the states on free atoms' orbitals, made orthogonal by Löwdin's method, and our own script averages over energy, so counts and shares are approximate.", "A shell's centre is the mean energy of the middle 80% of its filled states, over all its element's atoms, and its marks are the means around their 10% and 90% points. Its count includes its share of the bonds, so a formally empty shell has one too.", "Energies are from the Fermi level, and states are counted down to −12 eV, or −17 for Y 4d. A shell may have gaps between its marks, so its centre is a mean and needn't be a level. Weight in a distant band can pull a mark far out, and the centre too.", "Densities of states are of both spins, and are converged to about 5%, except beside narrow peaks and in dips. Those at the Fermi level are averaged over about 0.1 eV, so beside a steep edge they take in its tail.", "The rest of the states lies in shells that aren't named, such as most elements' outer s, or in no orbital, as between the atoms. Most metals' empty p shells aren't projected on, so their neighbours' counts and shares take in part of that weight.", "The d shell of Y is wide enough to take in part of the neighbours' states, so its weight in the filled states and at the Fermi level can be too high.", "The remaining notes are on the crystal's structure and ground state.", "r²SCAN puts the magnetic metals Cr, Fe and Co too low in energy beside many of their compounds, so one that has been made can seem unstable, most of all where that element is among its competing phases.", "r²SCAN can give a metal moments that are too large, or that the real one lacks, and can choose the wrong order."], "caution": "The crystal's structure or ground state is in some doubt; see the notes after the results.", "structure": {"cell": {"a": 7.884, "b": 3.851, "c": 16.029, "beta": 98.43}, "sites": [["Y", "2e", 0.0196, 0.25, 0.6157], ["Y", "2e", 0.0359, 0.25, 0.1939], ["Y", "2e", 0.1693, 0.25, 0.9821], ["Y", "2e", 0.5492, 0.25, 0.1211], ["Y", "2e", 0.5714, 0.25, 0.7053], ["Y", "2e", 0.6538, 0.25, 0.459], ["Co", "2e", 0.2358, 0.25, 0.7727], ["Co", "2e", 0.7293, 0.25, 0.2898], ["Pd", "2e", 0.2655, 0.25, 0.4065], ["Pd", "2e", 0.7423, 0.25, 0.8848]], "relaxed_in": "r²SCAN", "starting_structure": "a calculated one from the Alexandria database"}, "values": {"filled_shells": {"Y 4d": {"electrons_per_atom": 2.0, "centre_eV": -1.73, "lower_mark_eV": -3.7, "upper_mark_eV": -0.2}, "Co 3d": {"electrons_per_atom": 7.8, "centre_eV": -2.24, "lower_mark_eV": -3.7, "upper_mark_eV": -0.9}, "Pd 4d": {"electrons_per_atom": 9.3, "centre_eV": -3.54, "lower_mark_eV": -3.9, "upper_mark_eV": -3.0}}, "states_at_the_fermi_level_per_eV_per_atom": 0.71, "mean_states_per_eV_per_atom_in_ranges_from_the_fermi_level": {"−1.5 to 0 eV": 0.8, "−0.3 to 0 eV": 0.73, "0 to 0.3 eV": 0.74, "0 to 1.5 eV": 1.14}, "shares_at_the_fermi_level_percent": {"Y 4d": 69, "Co 3d": 10, "Pd 4d": 3, "the rest": 18}, "states_at_the_fermi_level_per_eV_per_atom_of_its_element": {"Y 4d": 0.81, "Co 3d": 0.37, "Pd 4d": 0.095}}, "ground_state": {"method": "r²SCAN", "program": "our DFT code", "energy_above_hull_meV_per_atom": 30, "magnetic_order": "antiferromagnetic", "kind_of_order_is_decided_in_this_method": false}, "notes_on_the_results": {"notes": ["Within 1.5 eV of the Fermi level the density of states, per eV and atom and averaged over about 0.1 eV, is highest (1.40) at +0.70 eV. Within 1.5 eV of the Fermi level it is lowest (0.69) at −0.05 eV.", "The remaining notes are on the crystal's structure and ground state.", "The crystal's relaxation began in space group P2_1/m with 10 atoms in the primitive cell, and didn't keep that symmetry.", "The magnetic order is undecided, since the lowest states are too close to rank with confidence.", "Against the structure on which the magnetic orders were first compared, the lowest one's relaxation strains the crystal by up to 2.8% and shifts atoms by up to 0.26 Å."]}, "run_times": {"this_property": ["Our DFT code, r²SCAN single point with density of states (40 atoms, 81 k-points, 425-point k-mesh for the density of states, spin-polarised): 12 min on 16 vCPUs (AMD EPYC)."]}}